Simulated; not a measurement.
{"formula": "PdS2O7", "space_group": "P2_1/c", "property": "refractive index and optical absorption", "method": {"name": "r²SCAN by independent particles, moved to HSE06's gap, without excitons, local fields, phonons or spin–orbit coupling", "program": "dft", "known_error": "We have no test on magnets, and in our tests on 54 other crystals with direct gaps over 1.2 eV, it missed the refractive index measured below the gap by 3% on average."}, "notes": ["In a magnet one shift for all transitions is crude, and those within an ion's own shell, which colour many such crystals, are missing.", "The onsets share the error of HSE06's gap. In our one test on a magnet of a 4d or 5d metal HSE06's gap was about 2 eV wider than the measured one, and in 44 magnetic insulators of 3d metals it missed by 0.7 eV on average.", "Coordinates of k are in the reciprocal axes of the conventional cell.", "The remaining notes are on the crystal's structure and ground state.", "r²SCAN can choose the wrong magnetic order, or give one to a crystal that really has none."], "caution": "The crystal's structure or ground state is in some doubt; see the notes after the results.", "structure": {"cell": {"a": 5.075, "b": 12.904, "c": 9.429, "beta": 121.2}, "sites": [["Pd", "4e", 0.1268, 0.1505, 0.3309], ["S", "4e", 0.2795, 0.6885, 0.5836], ["S", "4e", 0.3704, 0.0226, 0.6953], ["O", "4e", 0.0061, 0.1818, 0.0747], ["O", "4e", 0.1948, 0.5167, 0.2664], ["O", "4e", 0.22, 0.1091, 0.5829], ["O", "4e", 0.2516, 0.7484, 0.7057], ["O", "4e", 0.3167, 0.5676, 0.6465], ["O", "4e", 0.4461, 0.2112, 0.922], ["O", "4e", 0.4808, 0.5566, 0.1303]], "relaxed_in": "r²SCAN", "starting_structure": "a calculated one from the Materials Project"}, "values": {"refractive_index_at_long_wavelengths": 1.74, "electronic_permittivity": 3.03, "refractive_index_at_589_nm": 1.78, "refractive_index_at_589_nm_by_polarisation": {"at 44° from a": 1.76, "along b": 1.78, "at 13° from c": 1.8}, "birefringence_at_long_wavelengths": 0.029, "birefringence_at_589_nm": 0.04, "abbe_number": 23, "onset_of_direct_absorption_at_1_per_μm_eV": 3.6, "onset_above_band_gap_eV": 0.03, "onset_of_direct_absorption_at_10_per_μm_eV": 3.65, "direct_absorption_at_589_nm_per_μm": 0, "efficiency_of_an_ideal_solar_cell_0.5_μm_thick_by_direct_absorption_percent": 0.9}, "ground_state": {"method": "r²SCAN", "program": "dft", "energy_above_hull_meV_per_atom": 0, "magnetic_order": "antiferromagnetic"}, "notes_on_the_results": {"notes": ["Every transition is moved up by 1.56 eV, which makes the least direct gap 3.60 eV, as in HSE06. The band gap in HSE06 is 3.57 eV, and without phonons nothing is absorbed between the two.", "The transition across r²SCAN's least direct gap, at the zone-boundary point k = (0.5, 0, −0.5), is weak: its Kane energy 2|p|²/m is 0.08 eV, as a mean over polarisations. That is summed over the 2 transitions within about 0.03 eV of the lowest. No transition at that point up to 3.0 eV higher has a mean Kane energy of 1 eV. But absorption is strong just above that gap, so the transition across the least direct gap doesn't describe the edge.", "The polarisations' onsets lie close together: their spread, from where one reaches 1 per μm to where all do, is 0.01 eV.", "Up to 11 eV, the mean ε₂, smoothed, has peaks of 1.3 at 3.7 eV, 1.5 at 5.2 eV, 1.1 at 6.1 eV and 0.98 at 6.9 eV.", "The remaining notes are on the crystal's structure and ground state.", "Without a U, the gap in r²SCAN of a compound with moments on an open d shell can be several times too narrow."]}, "run_times": {"this_property": ["HSE06 single point with band energies (40 atoms, 16 k-points, bands at 1 k-point, spin-polarised): 82 s on 32 vCPUs (AMD EPYC).", "r²SCAN single point with independent-particle optics, 2 runs (40 atoms, 80 k-points, spin-polarised): 2.5 min (1 k-point for the optics, 76 empty bands) and 39 min (135 empty bands) on 16 vCPUs (AMD EPYC).", "Together these used 12 vCPU-hours."]}}